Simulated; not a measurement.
{"formula": "Sc2GeAs", "space_group": "Cmcm", "property": "orbital make-up of the electronic states", "method": {"name": "r²SCAN, with Löwdin's projections of the states", "program": "our DFT code", "known_error": "In our tests on 61 crystals, our DFT code and VASP agreed within 0.05 eV on a centre and 1 point on a share nine times in ten, but another choice of orbitals often changes a share by 10 to 60% of itself, and typically moves a centre by 0.1 eV, or by 0.3 for an early metal's d and 0.7 for a metal's p."}, "notes": ["Our DFT code projects the states on free atoms' orbitals, made orthogonal by Löwdin's method, and our own script averages over energy, so counts and shares are approximate.", "A shell's centre is the mean energy of the middle 80% of its filled states, over all its element's atoms, and its marks are the means around their 10% and 90% points. Its count includes its share of the bonds, so a formally empty shell has one too.", "Energies are from the Fermi level, and states are counted down to −17 eV. A shell may have gaps between its marks, so its centre is a mean and needn't be a level. Weight in a distant band can pull a mark far out, and the centre too.", "Densities of states are of both spins, and are converged to about 5%, except beside narrow peaks and in dips. Those at the Fermi level are averaged over about 0.1 eV, so beside a steep edge they take in its tail.", "The rest of the states lies in shells that aren't named, such as most elements' outer s, or in no orbital, as between the atoms. Most metals' empty p shells aren't projected on, so their neighbours' counts and shares take in part of that weight.", "The d shell of Sc is wide enough to take in part of the neighbours' states, so its weight in the filled states and at the Fermi level can be too high."], "values": {"filled_shells": {"Sc 3d": {"electrons_per_atom": 1.9, "centre_eV": -2.24, "lower_mark_eV": null, "upper_mark_eV": -0.3}, "Ge 4s": {"electrons_per_atom": 1.4, "centre_eV": -8.85, "lower_mark_eV": -11.0, "upper_mark_eV": -5.4}, "Ge 4p": {"electrons_per_atom": 3.1, "centre_eV": -2.93, "lower_mark_eV": null, "upper_mark_eV": -1.1}, "As 4s": {"electrons_per_atom": 1.6, "centre_eV": -10.93, "lower_mark_eV": -11.6, "upper_mark_eV": -10.0}, "As 4p": {"electrons_per_atom": 4.1, "centre_eV": -2.85, "lower_mark_eV": -4.3, "upper_mark_eV": -1.6}}, "states_at_the_fermi_level_per_eV_per_atom": 0.32, "mean_states_per_eV_per_atom_in_ranges_from_the_fermi_level": {"−1.5 to 0 eV": 0.3, "−0.3 to 0 eV": 0.35, "0 to 0.3 eV": 0.31, "0 to 1.5 eV": 0.47}, "shares_at_the_fermi_level_percent": {"Sc 3d": 72, "Ge 4p": 20, "As 4p": 4, "the rest": 4}, "states_at_the_fermi_level_per_eV_per_atom_of_its_element": {"Sc 3d": 0.46, "Ge 4s": 0.004, "Ge 4p": 0.26, "As 4s": 0.001, "As 4p": 0.052}}, "structure": {"cell": {"a": 3.963, "b": 21.095, "c": 3.81}, "sites": [["Sc", "4c", 0, 0.0634, 0.25], ["Sc", "4c", 0, 0.315, 0.25], ["Ge", "4c", 0, 0.4555, 0.25], ["As", "4c", 0, 0.1874, 0.25]], "relaxed_in": "r²SCAN", "starting_structure": "a calculated one from the Alexandria database"}, "ground_state": {"method": "r²SCAN", "program": "our DFT code", "energy_above_hull_meV_per_atom": 12, "magnetic_order": "none"}, "notes_on_the_results": {"notes": ["Part of Sc 3d lies far down, among the s bands, which pull its lower mark down to −6.9 eV, so that isn't given as a value.", "Part of Ge 4p lies far down, among the s bands, which pull its lower mark down to −6.3 eV, so that isn't given as a value.", "Within 1.5 eV of the Fermi level the density of states, per eV and atom and averaged over about 0.1 eV, is highest (0.90) at +1.30 eV. Within 1.5 eV of the Fermi level it is lowest (0.13) at −0.95 eV."]}, "run_times": {"this_property": ["Our DFT code, r²SCAN single point with density of states (8 atoms, 9×9×9 k-mesh, 17×17×17 k-mesh for the density of states): 39 s on 16 vCPUs (AMD EPYC)."]}}